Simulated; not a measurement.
{"film": "amorphous InGaZnO₄ of low density (5.24 g/cm³)", "defect": "one added F", "series": "Added F atoms in amorphous InGaZnO₄ of low density (5.24 g/cm³), from site to site", "method": "Plane-wave PAW DFT in our DFT code, at the one k-point (¼, ¼, ¼) and at the film's own fixed lattice. r²SCAN found the structures, with the middle of a smooth cutoff at 330 eV in the searches and then at 540 eV. HSE06, DD-PBE0 and HISS are single points at those structures, at 510 eV. DD-PBE0 has 1/ε∞ = 0.307 of exact exchange, by the film's calculated ε∞, and HISS is a double range-separated hybrid. An even number of electrons was relaxed without spin, and then tested for a lower magnetic state in r²SCAN, but not in the hybrids. \"HSE06, relaxed\" is no single point, but has each structure converged again in HSE06. At each charge DFT relaxed starting structures about the site. Where a first round of those gave a form of the wanted sort, with an even number of electrons, a learned potential proposed more. The lowest form of that sort was taken, which needn't be the lowest in the cell. Where hops were searched, it then settled, step by step, into any lower minimum that it reaches with its charge kept, either over less than 0.2 eV or, if that minimum is no hop away, by a way no higher than its lowest hop. The film wasn't annealed about it. Only the ion F⁻ was searched, between the film's atoms or in the place of an O that it pushes out. The first starts lay within about 3.5 Å of the chosen O, and were followed wherever they relaxed to. A formation energy has the Fermi level at the same method's conduction edge, counts F from ½F₂ at rest, and has Kumagai and Oba's correction for a charge's images. The edges are from a 2×2×2 mesh through Γ. Electrons that spread over more than a quarter of the atoms are the band's, and give no value. Atoms' charges and spins, lengths and harmonic wavenumbers are r²SCAN's, the last with all but the defect's own atoms held. A free energy adds the ideal gases, those atoms' modes and an O₂'s spin states, less the chosen O's three modes for each O of the film that those atoms include or replace, and no other change in the film's vibrations or edges. To see whether the glass itself had relaxed, each of r²SCAN's forms was undone and relaxed, which can miss a gain. A form one hop away wasn't, and may include one. It's the end of a hop that was recorded, and others may end lower. In, Ga and Zn count as bonded to O, F or N within 2.65, 2.35 and 2.5 Å, and to Cl within 0.35 more. Two anions are bonded within 2.1 Å, or 2.3 with Cl. A metal's count of O leaves out an added O₂. Its bond to O is broken or made if it passes that length by 0.15 Å on both sides. Coordinates are in Å from the middle of the defect's anions, or from the O that has most of a lone hole, as are a form's distances to the chosen site and to other forms. The film's change leaves out any atom that is added or taken out, with its bonds.", "film's_making": "The film is modelled by 8 cubic, periodic and stoichiometric cells of 168 atoms, with no surface and no hydrogen of their own. A learned potential cooled each from a melt, at 10 K/ps from 1,900 to 700 K, in a swollen box that it then released, which left it less dense, with wider voids. r²SCAN relaxed the cells to zero pressure, though a cube keeps a shear stress of about 1 GPa, and aged them: it put a vacancy (neutral, and +2) or a proton at each O, or a hydride beside each metal atom, relaxed, undid that and relaxed again, and kept any form that was over 0.04 eV lower with no O–O or metal–metal bond. A wider search can still find lower ones. A sputtered or ALD film isn't made so, and its structure may differ.", "known_errors": "At 30 sites of ten such defects in three compositions, r²SCAN's search was repeated with up to twice the starts and other random shakes. Of their 55 forms, 51 kept their energy within 0.05 eV. The other four differed by 0.3 to 0.5 eV (20 to 35% of r²SCAN's mean gap), two each way, so a search can miss a lower form. In cells four times as large, relaxed again in r²SCAN at the lower cutoff and with no new search, 55 formation energies moved by 0.13 eV, and 39 levels by 0.12 (root mean squares; both about 9% of that gap). Those of charged added O, of two holes and of two trapped electrons moved by up to 0.5. At the same structures, 16 r²SCAN levels differed in VASP by 0.04 eV, and 47 formation energies by 0.08 (root mean squares; 3 and 6% of that gap).", "lab_check": "No energy or level of this defect in an amorphous film was compared with a measurement, so those and their trends with composition are unchecked. In crystals, the enthalpies of making ZnF₂ and GaF₃ from their metals' oxides and F₂, with O₂ given off, were compared with measured ones, at 298 K and with r²SCAN's harmonic modes. HSE06's were 2.5% off (0.05 eV for each F; a root mean square), within our bar of 0.2 eV, r²SCAN's and DD-PBE0's 3%, and HISS's 6%. HSE06's gap of amorphous InGaZnO₄ is 21% under measured ones, and DD-PBE0's and HISS's are 8 to 9% over.", "cell": {"atoms": "In24 Ga24 Zn24 O96", "side_Å": 13.49, "film's_density_g/cm³": 5.24}, "site": "cell 6, site 94, an O that was chosen at random, apart from its cell's others", "cell's_gap_eV": {"r²SCAN": 1.4, "HSE06": 2.55, "DD-PBE0": 3.81, "HISS": 3.44, "HSE06, relaxed": 2.63}, "calculated_static_permittivity_in_the_correction": 10.0, "charges": [{"charge": "−1", "starting_structures": "45", "it_is": "a fluoride ion", "its_anions": [{"atom": "F", "its_metals_(and_how_many_O_each_has)": "Ga at 1.85 Å (3 O), Zn at 2.17 Å (4 O)", "Bader_charge_e": -0.8}], "from_the_chosen_site_Å": 4.63, "film's_change": {"furthest_move": "Ga by 0.69 Å", "move_over_0.5_Å": "1 Ga", "bonds_broken": "1 Ga–O and 1 Zn–O"}, "atoms_within_3.5_Å_xyz": "F 0.00 0.00 0.00; Ga -1.65 -0.25 -0.80; Zn -0.03 1.13 1.85; Ga 1.45 -1.73 1.16; O 0.57 -0.67 2.46; O -2.56 0.54 0.58; Ga 2.54 0.96 -0.11; O 1.83 0.92 -1.84; O 1.57 2.06 0.98; O -1.34 0.53 -2.45; O 0.84 -2.72 -0.26; O -1.96 -2.04 -0.92; O 2.87 -0.63 0.77; O -0.94 2.82 1.18; Ga 0.54 3.45 0.27", "its_own_atoms'_wavenumbers_cm⁻¹": [480, 260, 196], "formation_energy_eV": {"r²SCAN": -3.61, "HSE06": -3.59, "DD-PBE0": -4.2, "HISS": -4.24, "HSE06, relaxed": -3.64}, "of_which_the_images'_correction_in_r²SCAN_eV": 0.1, "to_add_for_a_free_energy_eV": {"against": "1 bar of F₂", "100 °C": 0.33, "250 °C": 0.46}}], "note_on_the_runs": "A run of rough relaxations has up to four, with the time of all and the steps of the longest.", "run_times": ["rough r²SCAN relaxations of a search, in our DFT code, 13 runs (168 to 169 atoms): 125 to 1,468 s each on 4 vCPUs (AMD EPYC, Intel Xeon).", "relaxations with a learned potential, and not DFT (169 atoms): 6 s on one shared H100.", "r²SCAN relaxation and single point, in our DFT code, 2 runs (168 to 169 atoms): 252 to 294 s each on 8 vCPUs (AMD EPYC).", "single points in HSE06, DD-PBE0, HISS, with the search for lower states, in our DFT code (169 atoms): 49 s on one H100.", "HSE06 relaxation and single point, in our DFT code (169 atoms): 40 s on one H100.", "r²SCAN force constants by finite differences, in our DFT code, 2 runs (168 to 169 atoms): 207 to 387 s each on 8 vCPUs (AMD EPYC).", "the molecule F₂ in each method, with its modes, in our DFT code (2 atoms): 117 s on 8 vCPUs (AMD EPYC).", "rough r²SCAN relaxations of a search, in our DFT code (168 atoms): 49 s on 8 vCPUs (AMD EPYC).", "single points in HSE06, DD-PBE0, HISS, with the search for lower states, in our DFT code (168 atoms): 39 s on one H200.", "HSE06 relaxation and single point, in our DFT code (168 atoms): 30 s on one H200.", "single points in r²SCAN, HSE06, DD-PBE0, HISS, with the search for lower states, in our DFT code (168 atoms): 127 s on one H200.", "single points in HSE06, with the search for lower states, in our DFT code (168 atoms): 37 s on one H200."]}